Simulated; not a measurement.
{"molecule": "TaEtCl2", "what": "How dichloro(ethyl)tantalum ionises, takes up an electron and breaks into ions, in the gas", "formula": "C2H5Cl2Ta", "ligands": {"Et": "ethyl"}, "about": "Each species is calculated as one molecule in vacuum, in its lowest form found. Molecules are chosen to fill series, and some have never been made.", "series": ["The ions of MEtCl2, in the gas", "The ions of TaCl2X, in the gas", "The ions of TaEtClₙ, in the gas", "Ions by the loss of Et from MEtCl2, in the gas", "Ions by the loss of X from TaCl2X, in the gas", "Ions by the loss of Et from TaEtClₙ, in the gas", "Ions by the loss of Cl from MEtCl2, in the gas", "Ions by the loss of Cl from TaCl2X, in the gas", "Ions by the loss of Cl from TaEtClₙ, in the gas"], "method": {"program": "PySCF 2.15.1, with density fitting. Our own code converges most of its orbitals, by direct minimisation, moves the atoms, and does some of its sums in a faster order.", "structures": "Relaxed in ωB97X-D3(BJ) and def2-TZVP (def2-SVP on C and H past 12 atoms), with core potentials beyond Kr, and with diffuse s and p functions for an anion. Differences of its forces gave the harmonic vibrations. Hirshfeld's charges and spins rest on spherical, spin-restricted Hartree–Fock atoms in their ground configurations, with fractional fillings.", "search": "A neutral's shapes, conformers and spins were searched with the learned potential OrbMol-v2, and then with DFT. Each ion was relaxed in its likely spins, first in def2-SVP, from the neutral's structure, from forms that the potential proposed and, with up to 8 atoms, from stretched and bent ones. It's the lowest form that any start reached, even if its bonds changed. Other isomers weren't searched for, and may lie lower. For TaEtCl, a low form with other bonds that the search had passed over was then tried in ωB97M-V. Whatever its spin, such a further form is given only if, with the shared terms, it's over 0.05 eV below the first in ωB97M-V, and below it in another functional too.", "energies": "Differences of single points on those structures, with all electrons and scalar relativity (X2C), in x2c-TZVPPall with diffuse s, p and d functions (on H, x2c-TZVPall with a diffuse s). Each electronic state is the lowest found in ωB97X-D3(BJ), and the other methods start from it. Open shells are unrestricted, and so is a singlet where that was found to lower it. The main method is ωB97M-V, whose VV10 term is added after convergence, and B2GP-PLYP is a double hybrid. Each species has the spin that is lowest in ωB97M-V, unless all three other functionals put another lower. PBE0, and r²SCAN more so, tend to spread a hole or an extra electron too widely, which makes such ions too stable. An anion counts only if it holds its electron, in ωB97M-V and at its own structure, since the energy of one that doesn't depends on the basis.", "CCSD(T)": "On BHandHLYP's determinant of the same state, in x2c-QZVPPall with diffuse s to f functions (on H, x2c-TZVPPall with diffuse s and p). The empty orbitals are cut to the natural ones with fillings over about 10⁻⁴, and MP2 adds the rest. The valence is correlated, with the outer core of groups 1 to 12 and the filled d shell of groups 13 and 14. It isn't extrapolated to a complete basis.", "shared_terms": "Every method's value includes the same spin–orbit shift, from two-component X2C with Boettger's screening, in a split-valence basis, with 30% exact and 70% non-collinear Slater exchange, whose spin part is scaled where a transition metal's spin would otherwise change. In tests that scaling itself lowered a state by up to 0.14 eV (2% of an ionisation energy), and which states had it isn't recorded. The shift can also miss much of a degenerate level's lowering, which matters most in small radicals of heavy metals. Adiabatic values and thresholds are for 0 K, with the same unscaled zero-point energies. Vertical ones have none. An affinity is positive where the anion lies below the neutral.", "neutrals_whose_search_was_refined_in_PBE0-D3(BJ)_in_dft": ["TaCl2", "C2H5"]}, "checks_against_measurements": ["On 24 measured vertical ionisation energies of transition metals' compounds (d⁰ and d¹⁰ halides and oxides, metallocenes and two carbonyls), ωB97M-V is off by a mean of 0.22 eV (2.3%), which passes the limit of 5% that was set beforehand, as do its trends. It had no case like this one, so this counts as unchecked.", "On 23 measured adiabatic ionisation energies of transition metals' compounds (small oxides, carbonyls, Cp compounds and three monofluorides), ωB97M-V is off by a mean of 0.22 eV (2.9%), which passes the limit of 5% that was set beforehand, as do its trends. It had no case like this one, so this counts as unchecked.", "On 36 measured adiabatic electron affinities of transition metals' compounds (mostly oxides and carbonyls, with only two halides), ωB97M-V is off by a mean of 0.20 eV (9.8%), which passes the limit of 12% that was set beforehand, as do its trends. It had no case like this one, so this counts as unchecked.", "On 14 measured vertical detachment energies (two thirds of them of metal halides' closed-shell anions), ωB97M-V is off by a mean of 0.13 eV (2.7%), but that is too few to judge. It gave no value for 1 more. Its mean signed error is -2.0%, and its largest is 0.22 eV. Its differences between related molecules are 17% off, and 5 of the 5 that are clearly not zero have the right sign. The other methods' mean errors are PBE0-D3(BJ) 11.1% on 14, r²SCAN-D4 15.0% on 14, B2GP-PLYP-D3(BJ) 5.4% on 14, CCSD(T) 1.2% on 14.", "On 16 measured thresholds of dissociative ionisation (of halomethanes, three hydrides and three carbonyls), ωB97M-V is off by a mean of 0.25 eV (2.1%), which passes the limit of 3% that was set beforehand, as do its trends. It had no case like this one, so this counts as unchecked.", "Vertical affinities and the other thresholds have no check of their own."], "check_of_the_search": "120 of these molecules, of up to 25 atoms, were drawn at random and calculated again from other starts, with twice the search. Of 63 main-group ones, 59 kept their ionisation energies and adiabatic affinity within 0.05 eV (about 0.5% of an ionisation energy), and in 1 a value changed by over 0.2 eV or only one search found the ion. Of 57 with a transition metal, 54 kept their ionisation energies and adiabatic affinity within 0.05 eV (about 0.5% of an ionisation energy), and in none a value changed by over 0.2 eV or only one search found the ion.", "check_in_a_second_code": "Psi4 1.11 repeated ωB97M-V's single points for 56 small molecules drawn at random, from its own first guess and with no search for the electronic state. Of 99 adiabatic ionisation energies and affinities, 88 agree within 0.02 eV (about 0.2% of an ionisation energy, or 1% of an affinity), and 9 differ by over 0.1 eV. In 8 of those Psi4's total energies are the higher, as they would be if it stopped in a higher state. The median difference is 0.3 meV. ", "doubts": ["Some of these results are doubtful; see the notes after them."], "ionisation": {"vertical_ionisation_energy": {"eV": {"ωB97M-V": 7.38, "PBE0-D3(BJ)": 7.35, "r²SCAN-D4": 7.27, "B2GP-PLYP-D3(BJ)": 7.27, "CCSD(T)": 7.35}, "agreement": "They agree on its sign, and span 0.11 eV (1% of ωB97M-V's).", "of_which_eV": {"spin–orbit": 0.02}}, "adiabatic_ionisation_energy": {"the_ion_is": "rearranged", "eV": {"ωB97M-V": 6.66, "PBE0-D3(BJ)": 6.6, "r²SCAN-D4": 6.54, "B2GP-PLYP-D3(BJ)": 6.57, "CCSD(T)": 6.67}, "agreement": "They agree on its sign, and span 0.13 eV (2% of ωB97M-V's).", "of_which_eV": {"zero-point": 0.01, "spin–orbit": 0.03}}, "the_ion's_relaxation_from_the_neutral's_structure_in_ωB97M-V_eV": -0.74, "the_orbital_that_is_emptied_in_ωB97M-V": {"percent_on": {"Ta 5d": 88, "Cl 3p": 4}, "rms_radius_Å": 1.4, "without_that_electron_it_is_a": "doublet"}, "notes": ["TaEtCl2⁺ has 1 new Ta–C contact at a bonding distance (2.44 Å) and 1 new Ta–H contact at a bonding distance (2.03 Å).", "A spectrum is unlikely to show the adiabatic value, since that form is so unlike the neutral, and a barrier may lie between them.", "In the search's def2-SVP, the lowest form with the neutral's bonds is a quartet 2.3 eV higher, which may not be a minimum."]}, "attachment": {"vertical_electron_affinity": {"eV": {"ωB97M-V": 0.98, "PBE0-D3(BJ)": 0.84, "r²SCAN-D4": 0.86, "B2GP-PLYP-D3(BJ)": 1.0, "CCSD(T)": 1.09}, "agreement": "They agree on its sign, and span 0.25 eV (26% of ωB97M-V's).", "of_which_eV": {"spin–orbit": 0.04}}, "adiabatic_electron_affinity": {"eV": {"ωB97M-V": 1.12, "PBE0-D3(BJ)": 0.93, "r²SCAN-D4": 0.97, "B2GP-PLYP-D3(BJ)": 1.08, "CCSD(T)": 1.19}, "agreement": "They agree on its sign, and span 0.26 eV (23% of ωB97M-V's).", "of_which_eV": {"zero-point": 0.02, "spin–orbit": 0.06}}, "anion's_vertical_detachment_energy": {"eV": {"ωB97M-V": 1.3, "PBE0-D3(BJ)": 1.13, "r²SCAN-D4": 1.14, "B2GP-PLYP-D3(BJ)": 1.26, "CCSD(T)": 1.36}, "agreement": "They agree on its sign, and span 0.23 eV (18% of ωB97M-V's).", "of_which_eV": {"spin–orbit": 0.08}}, "the_ion's_relaxation_from_the_neutral's_structure_in_ωB97M-V_eV": -0.1, "the_extra_electron's_orbital_in_the_relaxed_anion_in_ωB97M-V": {"percent_on": {"Ta 5d": 56, "Ta 6s": 37}, "rms_radius_Å": 1.9, "without_that_electron_it_is_a": "triplet"}}, "breaking": {"a_threshold_is": "The least energy that an electron has to bring, for two parts at rest in their lowest forms. An ion can appear later than that, since no barrier or rate of breaking is calculated, and attachment happens only at the molecule's resonances, which aren't calculated either. A negative threshold means that the step gives out energy. To break a bond into neutrals or an ion pair, an electron usually has to excite the molecule first, which can take several eV more than the energy given. Only the breaks that are listed were calculated, and another, such as one within a ligand or the loss of H2 or HX, may need less.", "breaks": [{"parts": [{"species": "TaCl2", "name": "tantalum dichloride", "spins": {"TaCl2": "quartet", "TaCl2⁺": "triplet", "TaCl2⁻": "triplet"}, "in_ωB97M-V_eV": {"adiabatic ionisation energy": 7.72, "adiabatic electron affinity": 1.7}}, {"species": "C2H5", "name": "ethyl radical", "spins": {"C2H5": "doublet", "C2H5⁺": "singlet", "C2H5⁻": "singlet"}, "in_ωB97M-V_eV": {"adiabatic ionisation energy": 7.99, "adiabatic electron affinity": -0.24}}], "thresholds": [{"bond dissociation energy at 0 K": "TaEtCl2 → TaCl2 + C2H5", "eV": {"ωB97M-V": 2.92, "PBE0-D3(BJ)": 2.82, "r²SCAN-D4": 2.74, "B2GP-PLYP-D3(BJ)": 2.88, "CCSD(T)": 2.82}, "agreement": "They agree on its sign, and span 0.18 eV (6% of ωB97M-V's).", "of_which_eV": {"zero-point": -0.12, "spin–orbit": 0.06}}, {"dissociative ionisation": "e⁻ + TaEtCl2 → TaCl2⁺ + C2H5 + 2 e⁻", "eV": {"ωB97M-V": 10.64, "PBE0-D3(BJ)": 10.57, "r²SCAN-D4": 10.44, "B2GP-PLYP-D3(BJ)": 10.59, "CCSD(T)": 10.64}, "agreement": "They agree on its sign, and span 0.20 eV (2% of ωB97M-V's).", "of_which_eV": {"zero-point": -0.11, "spin–orbit": -0.05}, "dissociation_energy_of_TaEtCl2⁺_into_these_in_ωB97M-V_eV": 3.98}, {"dissociative ionisation": "e⁻ + TaEtCl2 → TaCl2 + C2H5⁺ + 2 e⁻", "eV": {"ωB97M-V": 10.91, "PBE0-D3(BJ)": 10.98, "r²SCAN-D4": 11.03, "B2GP-PLYP-D3(BJ)": 10.97, "CCSD(T)": 10.91}, "agreement": "They agree on its sign, and span 0.12 eV (1% of ωB97M-V's).", "of_which_eV": {"zero-point": -0.08, "spin–orbit": 0.06}, "dissociation_energy_of_TaEtCl2⁺_into_these_in_ωB97M-V_eV": 4.25}, {"dissociative attachment": "e⁻ + TaEtCl2 → TaCl2⁻ + C2H5", "eV": {"ωB97M-V": 1.22, "PBE0-D3(BJ)": 1.47, "r²SCAN-D4": 1.54, "B2GP-PLYP-D3(BJ)": 1.32, "CCSD(T)": 1.2}, "agreement": "They agree on its sign, and span 0.34 eV (28% of ωB97M-V's).", "of_which_eV": {"zero-point": -0.12, "spin–orbit": 0.0}, "dissociation_energy_of_TaEtCl2⁻_into_these_in_ωB97M-V_eV": 2.34}, {"dissociative attachment": "e⁻ + TaEtCl2 → TaCl2 + C2H5⁻", "eV": {"ωB97M-V": 3.16, "PBE0-D3(BJ)": 3.21, "r²SCAN-D4": 3.18, "B2GP-PLYP-D3(BJ)": 3.22, "CCSD(T)": 3.04}, "agreement": "They agree on its sign, and span 0.18 eV (6% of ωB97M-V's).", "of_which_eV": {"zero-point": -0.16, "spin–orbit": 0.06}, "dissociation_energy_of_TaEtCl2⁻_into_these_in_ωB97M-V_eV": 4.28}, {"ion pair": "e⁻ + TaEtCl2 → TaCl2⁻ + C2H5⁺ + e⁻", "eV": {"ωB97M-V": 9.21, "PBE0-D3(BJ)": 9.64, "r²SCAN-D4": 9.83, "B2GP-PLYP-D3(BJ)": 9.41, "CCSD(T)": 9.29}, "agreement": "They agree on its sign, and span 0.62 eV (7% of ωB97M-V's).", "of_which_eV": {"zero-point": -0.09, "spin–orbit": 0.0}}]}, {"parts": [{"species": "TaEtCl", "name": "chloro(ethyl)tantalum", "spins": {"TaEtCl": "doublet", "TaEtCl⁺": "triplet", "TaEtCl⁻": "triplet"}, "in_ωB97M-V_eV": {"adiabatic ionisation energy, to TaEtCl⁺ (rearranged)": 7.03, "adiabatic electron affinity": 0.76}, "notes": ["TaEtCl has 2 further Ta–H contacts at a bonding distance (2.09 Å).", "TaEtCl⁺ has 1 new Ta–C contact at a bonding distance (2.47 Å) and 1 new Ta–H contact at a bonding distance (2.07 Å).", "In the search's def2-SVP, the lowest form with the neutral's bonds is a triplet 0.2 eV higher, which may not be a minimum."]}, {"species": "Cl", "name": "chlorine atom", "spins": {"Cl": "doublet", "Cl⁺": "triplet", "Cl⁻": "singlet"}, "in_ωB97M-V_eV": {"adiabatic ionisation energy": 12.99, "adiabatic electron affinity": 3.59}}], "thresholds": [{"bond dissociation energy at 0 K": "TaEtCl2 → TaEtCl + Cl", "eV": {"ωB97M-V": 4.66, "PBE0-D3(BJ)": 4.84, "r²SCAN-D4": 4.86, "B2GP-PLYP-D3(BJ)": 4.76, "CCSD(T)": 4.69}, "agreement": "They agree on its sign, and span 0.20 eV (4% of ωB97M-V's).", "of_which_eV": {"zero-point": -0.07, "spin–orbit": -0.2}}, {"dissociative ionisation": "e⁻ + TaEtCl2 → TaEtCl⁺ (rearranged) + Cl + 2 e⁻", "eV": {"ωB97M-V": 11.69, "PBE0-D3(BJ)": 11.63, "r²SCAN-D4": 11.66, "B2GP-PLYP-D3(BJ)": 11.69, "CCSD(T)": 11.72}, "agreement": "They agree on its sign, and span 0.09 eV (1% of ωB97M-V's).", "of_which_eV": {"zero-point": -0.04, "spin–orbit": -0.06}, "dissociation_energy_of_TaEtCl2⁺_into_these_in_ωB97M-V_eV": 5.04}, {"dissociative ionisation": "e⁻ + TaEtCl2 → TaEtCl + Cl⁺ + 2 e⁻", "eV": {"ωB97M-V": 17.65, "PBE0-D3(BJ)": 17.81, "r²SCAN-D4": 17.88, "B2GP-PLYP-D3(BJ)": 17.65, "CCSD(T)": 17.59}, "agreement": "They agree on its sign, and span 0.29 eV (2% of ωB97M-V's).", "of_which_eV": {"zero-point": -0.07, "spin–orbit": -0.17}, "dissociation_energy_of_TaEtCl2⁺_into_these_in_ωB97M-V_eV": 10.99}, {"dissociative attachment": "e⁻ + TaEtCl2 → TaEtCl⁻ + Cl", "eV": {"ωB97M-V": 3.9, "PBE0-D3(BJ)": 4.13, "r²SCAN-D4": 4.33, "B2GP-PLYP-D3(BJ)": 4.02, "CCSD(T)": 3.83}, "agreement": "They agree on its sign, and span 0.50 eV (13% of ωB97M-V's).", "of_which_eV": {"zero-point": -0.09, "spin–orbit": -0.06}, "dissociation_energy_of_TaEtCl2⁻_into_these_in_ωB97M-V_eV": 5.02}, {"dissociative attachment": "e⁻ + TaEtCl2 → TaEtCl + Cl⁻", "eV": {"ωB97M-V": 1.08, "PBE0-D3(BJ)": 1.32, "r²SCAN-D4": 1.29, "B2GP-PLYP-D3(BJ)": 1.25, "CCSD(T)": 1.16}, "agreement": "They agree on its sign, and span 0.24 eV (22% of ωB97M-V's).", "of_which_eV": {"zero-point": -0.07, "spin–orbit": -0.16}, "dissociation_energy_of_TaEtCl2⁻_into_these_in_ωB97M-V_eV": 2.2}, {"ion pair": "e⁻ + TaEtCl2 → TaEtCl⁺ (rearranged) + Cl⁻ + e⁻", "eV": {"ωB97M-V": 8.11, "PBE0-D3(BJ)": 8.11, "r²SCAN-D4": 8.09, "B2GP-PLYP-D3(BJ)": 8.18, "CCSD(T)": 8.2}, "agreement": "They agree on its sign, and span 0.11 eV (1% of ωB97M-V's).", "of_which_eV": {"zero-point": -0.04, "spin–orbit": -0.02}}]}], "notes": ["In ωB97M-V the lowest dissociative ionisation here is e⁻ + TaEtCl2 → TaCl2⁺ + C2H5 + 2 e⁻, at 10.64 eV. It's the lowest in the other methods too.", "In ωB97M-V the lowest dissociative attachment here is e⁻ + TaEtCl2 → TaEtCl + Cl⁻, at 1.08 eV. It's the lowest in the other methods too."]}, "structures": [{"species": "TaEtCl2", "spin": "triplet", "⟨S²⟩_in_ωB97M-V": 2.0, "spins_relaxed": ["singlet", "triplet"], "electronic_energies_of_other_low_spins_over_this_one_eV": {"singlet": {"ωB97M-V": -0.01, "PBE0-D3(BJ)": 0.1, "r²SCAN-D4": 0.03, "B2GP-PLYP-D3(BJ)": 0.03, "note": "This is a mixture of spins (⟨S²⟩ is 0.55 in ωB97M-V), so the pure singlet's gap may differ much."}}, "starts_relaxed": {"by the learned potential": 50, "by DFT": 4}, "in_ωB97X-D3(BJ)": {"parts": [{"part": "Ta", "count": 1, "Hirshfeld_charge_e": 0.49, "Hirshfeld_spin": 1.83}, {"part": "Et", "count": 1, "distances_Å": {"Ta–C": 2.137}, "Hirshfeld_charge_e": -0.15, "Hirshfeld_spin": 0.1}, {"part": "Cl", "count": 2, "distances_Å": {"Ta–Cl": 2.292}, "Hirshfeld_charge_e": -0.17, "Hirshfeld_spin": 0.02}], "angles_degrees": {"C–Ta–Cl": [105, 112], "Cl–Ta–Cl": [142]}, "zero_point_energy_eV": 1.796, "atoms_Å": "Ta 0.000 0.000 0.000; C 2.167 -2.237 0.205; C 1.631 -1.161 -0.748; H 2.567 -1.791 1.120; H 1.381 -2.939 0.500; H 2.972 -2.823 -0.252; H 1.228 -1.623 -1.664; H 2.441 -0.499 -1.083; Cl -1.967 -0.451 -1.087; Cl 0.877 1.245 1.719"}}, {"species": "TaEtCl2⁺", "spin": "doublet", "⟨S²⟩_in_ωB97M-V": 0.75, "spins_relaxed": ["doublet", "quartet"], "starts_relaxed": {"by the learned potential": 44, "by DFT": 4}, "in_ωB97X-D3(BJ)": {"parts": [{"part": "Ta", "count": 1, "Hirshfeld_charge_e": 0.75, "Hirshfeld_spin": 0.89}, {"part": "Et", "count": 1, "distances_Å": {"Ta–C": 2.081}, "Hirshfeld_charge_e": 0.23, "Hirshfeld_spin": 0.1}, {"part": "Cl", "count": 2, "distances_Å": {"Ta–Cl": 2.216}, "Hirshfeld_charge_e": 0.01, "Hirshfeld_spin": 0.01}], "angles_degrees": {"C–Ta–Cl": [112], "Cl–Ta–Cl": [121]}, "zero_point_energy_eV": 1.801, "atoms_Å": "Ta 0.000 0.000 0.000; C 1.805 -1.627 -0.271; C 1.589 -0.490 -1.251; H 2.738 -1.575 0.288; H 1.033 -1.638 0.608; H 1.644 -2.621 -0.684; H 1.305 -0.802 -2.255; H 2.395 0.244 -1.283; Cl -1.963 -0.396 -0.950; Cl 0.370 1.868 1.134"}}, {"species": "TaEtCl2⁻", "spin": "doublet", "⟨S²⟩_in_ωB97M-V": 0.76, "spins_relaxed": ["doublet", "quartet"], "electronic_energies_of_other_low_spins_over_this_one_eV": {"quartet": {"ωB97M-V": 0.08, "PBE0-D3(BJ)": -0.13, "r²SCAN-D4": -0.05, "B2GP-PLYP-D3(BJ)": 0.13}}, "starts_relaxed": {"by the learned potential": 44, "by DFT": 6}, "in_ωB97X-D3(BJ)": {"parts": [{"part": "Ta", "count": 1, "Hirshfeld_charge_e": -0.01, "Hirshfeld_spin": 0.9}, {"part": "Et", "count": 1, "distances_Å": {"Ta–C": 2.167}, "Hirshfeld_charge_e": -0.35, "Hirshfeld_spin": 0.05}, {"part": "Cl", "count": 1, "distances_Å": {"Ta–Cl": 2.38}, "Hirshfeld_charge_e": -0.33, "Hirshfeld_spin": 0.04}, {"part": "Cl", "count": 1, "distances_Å": {"Ta–Cl": 2.335}, "Hirshfeld_charge_e": -0.32, "Hirshfeld_spin": 0.01}], "angles_degrees": {"C–Ta–Cl": [92, 122], "Cl–Ta–Cl": [147]}, "zero_point_energy_eV": 1.773, "atoms_Å": "Ta 0.000 0.000 0.000; C -2.191 -0.693 -2.213; C -0.742 -0.966 -1.793; H -2.885 -0.983 -1.419; H -2.353 0.373 -2.403; H -2.479 -1.238 -3.124; H -0.587 -2.044 -1.611; H -0.051 -0.698 -2.606; Cl -1.628 -1.091 1.351; Cl 1.776 1.515 -0.073"}}], "notes_on_the_results": {"doubts": ["The singlet of TaEtCl2 lies too close to its triplet to be sure of its spin.", "The methods disagree on the spin of TaEtCl2⁻: the quartet is lower in PBE0-D3(BJ) and r²SCAN-D4, by up to 0.13 eV. The relaxed TaEtCl2⁻ is taken as the doublet in every method.", "The methods disagree on the spin of TaCl2: the doublet is lower in ωB97M-V, by up to 0.03 eV. The relaxed TaCl2 is taken as the quartet in every method.", "The methods disagree on the spin of TaCl2⁻: the singlet is lower in r²SCAN-D4, by up to 0.10 eV. The relaxed TaCl2⁻ is taken as the triplet in every method.", "The methods disagree on the spin of TaEtCl: the quartet is lower in PBE0-D3(BJ), by up to 0.05 eV. The relaxed TaEtCl is taken as the doublet in every method.", "In the reference determinant of CCSD(T), TaEtCl is a mixture of spins (⟨S²⟩ is 1.05, against 0.75 for a pure doublet), which makes CCSD(T) less sure.", "The methods disagree on the spin of TaEtCl⁻: the singlet is lower in r²SCAN-D4, by up to 0.21 eV. The relaxed TaEtCl⁻ is taken as the triplet in every method."]}, "run_times": ["search over shapes, conformers and spins, with the learned potential OrbMol-v2, 2 runs (9 to 10 atoms): 44 to 49 s each on 4 vCPUs (AMD EPYC).", "ωB97X-D3(BJ) relaxations of a neutral species, with its vibrations, and its single points in four functionals and with spin–orbit coupling, and its ions at that structure, its Hartree–Fock orbitals and its dipole in small fields, in PySCF (10 atoms): 1,326 s on 8 vCPUs (Intel Xeon).", "CCSD(T) in a quadruple-zeta basis, in PySCF, 12 runs (9 to 10 atoms): 526 to 3,137 s each on 16 vCPUs (AMD EPYC, Intel Xeon).", "search over the ions' shapes, conformers and spins, with the learned potential OrbMol-v2, 4 runs (3 to 10 atoms): 21 to 56 s each on 4 vCPUs (AMD EPYC, Intel Xeon).", "ωB97X-D3(BJ) relaxations of a cation, with its vibrations, and its single points in four functionals and with spin–orbit coupling, in PySCF (10 atoms): 691 s on 8 vCPUs (AMD EPYC).", "ωB97X-D3(BJ) relaxations of an anion, with its vibrations, and its single points in four functionals and with spin–orbit coupling, in PySCF (10 atoms): 1,815 s on 8 vCPUs (Intel Xeon).", "ωB97X-D3(BJ) relaxations of a neutral species, with its vibrations, and its single points in four functionals and with spin–orbit coupling, and its ions at that structure, its Hartree–Fock orbitals and its dipole in small fields, in PySCF, 4 runs (1 to 9 atoms): 20 to 2,082 s each on 4 vCPUs (AMD EPYC).", "CCSD(T) in a quadruple-zeta basis, in PySCF, 6 runs (3 atoms): 155 to 447 s each on 8 vCPUs (AMD EPYC, Intel Xeon).", "ωB97X-D3(BJ) relaxations of a cation, with its vibrations, and its single points in four functionals and with spin–orbit coupling, in PySCF, 4 runs (1 to 9 atoms): 14 to 980 s each on 4 vCPUs (AMD EPYC, Intel Xeon).", "ωB97X-D3(BJ) relaxations of an anion, with its vibrations, and its single points in four functionals and with spin–orbit coupling, in PySCF, 4 runs (1 to 9 atoms): 13 to 1,226 s each on 4 vCPUs (AMD EPYC, Intel Xeon).", "CCSD(T) in a quadruple-zeta basis, in PySCF, 6 runs (1 to 7 atoms): 6 to 39 s each on 4 vCPUs (AMD EPYC).", "ωB97X-D3(BJ) relaxations of a neutral species, with a single point in ωB97M-V, in PySCF (9 atoms): 76 s on 4 vCPUs (AMD EPYC)."]}